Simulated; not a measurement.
{"formula": "Fe2RhIr3", "space_group": "Cmcm", "property": "orbital make-up of the electronic states", "method": {"name": "r²SCAN, with Löwdin's projections of the states", "program": "our DFT code", "known_error": "In our tests on 61 crystals, our DFT code and VASP agreed within 0.05 eV on a centre and 1 point on a share nine times in ten, but another choice of orbitals often changes a share by 10 to 60% of itself, and typically moves a centre by 0.1 eV, or by 0.3 for an early metal's d and 0.7 for a metal's p."}, "notes": ["Our DFT code projects the states on free atoms' orbitals, made orthogonal by Löwdin's method, and our own script averages over energy, so counts and shares are approximate.", "A shell's centre is the mean energy of the middle 80% of its filled states, over all its element's atoms, and its marks are the means around their 10% and 90% points. Its count includes its share of the bonds, so a formally empty shell has one too.", "Energies are from the Fermi level, and states are counted down to −12 eV. A shell may have gaps between its marks, so its centre is a mean and needn't be a level. Weight in a distant band can pull a mark far out, and the centre too.", "Densities of states are of both spins, and are converged to about 5%, except beside narrow peaks and in dips. Those at the Fermi level are averaged over about 0.1 eV, so beside a steep edge they take in its tail.", "The rest of the states lies in shells that aren't named, such as most elements' outer s, or in no orbital, as between the atoms. Most metals' empty p shells aren't projected on, so their neighbours' counts and shares take in part of that weight.", "These states are calculated without spin–orbit coupling, which would split Ir 5d.", "The remaining notes are on the crystal's structure and ground state.", "r²SCAN puts the magnetic metals Cr, Fe and Co too low in energy beside many of their compounds, so one that has been made can seem unstable, most of all where that element is among its competing phases.", "r²SCAN can give a metal moments that are too large, or that the real one lacks, and can choose the wrong order."], "structure": {"cell": {"a": 8.104, "b": 4.662, "c": 8.624}, "sites": [["Fe", "8g", 0.1667, 0.1668, 0.25], ["Rh", "4c", 0, 0.6668, 0.25], ["Ir", "4a", 0, 0, 0], ["Ir", "8e", 0.3307, 0, 0]], "relaxed_in": "r²SCAN", "starting_structure": "a calculated one from the Alexandria database"}, "values": {"filled_shells": {"Fe 3d": {"electrons_per_atom": 6.5, "centre_eV": -3.35, "lower_mark_eV": -5.6, "upper_mark_eV": -0.9}, "Rh 4d": {"electrons_per_atom": 8.3, "centre_eV": -3.17, "lower_mark_eV": -5.9, "upper_mark_eV": -0.9}, "Ir 5d": {"electrons_per_atom": 7.9, "centre_eV": -3.62, "lower_mark_eV": -6.3, "upper_mark_eV": -0.9}}, "states_at_the_fermi_level_per_eV_per_atom": 0.59, "mean_states_per_eV_per_atom_in_ranges_from_the_fermi_level": {"−1.5 to 0 eV": 1.05, "−0.3 to 0 eV": 0.64, "0 to 0.3 eV": 0.64, "0 to 1.5 eV": 0.91}, "shares_at_the_fermi_level_percent": {"Ir 5d": 37, "Fe 3d": 33, "Rh 4d": 17, "the rest": 14}, "states_at_the_fermi_level_per_eV_per_atom_of_its_element": {"Fe 3d": 0.58, "Rh 4d": 0.6, "Ir 5d": 0.43}}, "ground_state": {"method": "r²SCAN", "program": "our DFT code", "energy_above_hull_meV_per_atom": 38, "magnetic_order": "antiferromagnetic"}, "notes_on_the_results": {"notes": ["Within 1.5 eV of the Fermi level the density of states, per eV and atom and averaged over about 0.1 eV, is highest (1.28) at the upper end of that range. Within 1.5 eV of the Fermi level it is lowest (0.59) at the Fermi level."]}, "run_times": {"this_property": ["Our DFT code, r²SCAN single point with density of states (12 atoms, 324 k-points, 2,048-point k-mesh for the density of states, spin-polarised): 5.4 min on 16 vCPUs (Intel Xeon)."]}}